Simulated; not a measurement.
{"series": "Core levels after a step on amorphous HfO₂ with 6.7 OH per nm²: TaL₅ binds at O–H and loses L as HL", "what_changes": "the ligand L", "about": "These values are gathered from the members' own records, and the series may have further members that aren't given here. A pair of members is compared in the methods that have both. The methods disagree on it if two put it in opposite orders, each by more than any stated margin, and it's otherwise too close to tell if one is within that margin. Signs are counted likewise. A percentage is null where the mean size is within the margin. Agreement between methods doesn't show that they're right.", "quantities": [{"quantity": "Ta 4f7/2 binding energy from the clean face's vacuum level, in eV", "methods_and_checks": ["Plane-wave PAW DFT in VASP 6.6.1, as the difference of total energies with and without a core hole, corrected on a surface for the hole's periodic images. Each functional takes the same structure, which r²SCAN+rVV10 in our DFT code relaxed, mostly from a learned potential's proposal. Each element's binding energies are tied to one measured line, so the functionals' agreement on their size shows little, and it's their changes between members that test them. The runs have a frozen core, and on our test molecules r²SCAN's 2p shifts of Al, Si, P and S were on average 6 to 7% larger than all-electron PySCF's, by up to 0.6 eV, and some metals' were off by as large a share or more. A small shift whose initial- and final-state parts nearly cancel can be off by a larger one. A member with unlike atoms of an element gives the sort that its note names. Unless the quantity names an element, that atom can be of another element from one member to the next, as the one that binds comes first. Outside metals each face has its own zero, its vacuum level, so a change of binding energy between faces includes that of their potentials, and spectra wouldn't show it as it stands. Members can differ in their site and coverage, and their own records have the known errors."], "members": [{"member": "Cl", "note": "4f7/2 of Ta in Cl4Ta, bonded to 4 Cl, and to 2 O of the surface; its own record has a doubt; its sort is unchecked against measurements", "r²SCAN": 31.2, "HSE06": 31.25, "PBEsol": 30.56}, {"member": "NMe₂", "note": "4f7/2 of Ta in C8H24N4Ta, bonded to 4 N, and to 2 O of the surface; its sort is unchecked against measurements", "r²SCAN": 29.81, "HSE06": 29.83, "PBEsol": 29.24}], "agreement": {"margin": 0.1, "all methods": {"on_each_member's_sign": {"agree": 2, "disagree": 0}, "on_each_pair's_order": {"agree": 1, "disagree": 0}}, "HSE06 against r²SCAN": {"on_each_member's_sign": {"agree": 2, "disagree": 0}, "on_each_pair's_order": {"agree": 1, "disagree": 0}, "mean_difference": 0.035, "mean_absolute_difference_as_percent_of_the_mean_size": 0.1, "mean_absolute_difference_in_changes_between_members_as_percent_of_their_mean_size": 2.2}, "PBEsol against r²SCAN": {"on_each_member's_sign": {"agree": 2, "disagree": 0}, "on_each_pair's_order": {"agree": 1, "disagree": 0}, "mean_difference": -0.605, "mean_absolute_difference_as_percent_of_the_mean_size": 2.0, "mean_absolute_difference_in_changes_between_members_as_percent_of_their_mean_size": 5.0}}}, {"quantity": "shift from the substrate's own line, of a surface atom that the species has changed, in eV", "methods_and_checks": ["Plane-wave PAW DFT in VASP 6.6.1, as the difference of total energies with and without a core hole, corrected on a surface for the hole's periodic images. Each functional takes the same structure, which r²SCAN+rVV10 in our DFT code relaxed, mostly from a learned potential's proposal. Each element's binding energies are tied to one measured line, so the functionals' agreement on their size shows little, and it's their changes between members that test them. The runs have a frozen core, and on our test molecules r²SCAN's 2p shifts of Al, Si, P and S were on average 6 to 7% larger than all-electron PySCF's, by up to 0.6 eV, and some metals' were off by as large a share or more. A small shift whose initial- and final-state parts nearly cancel can be off by a larger one. A member with unlike atoms of an element gives the sort that its note names. Unless the quantity names an element, that atom can be of another element from one member to the next, as the one that binds comes first. Outside metals each face has its own zero, its vacuum level, so a change of binding energy between faces includes that of their potentials, and spectra wouldn't show it as it stands. Members can differ in their site and coverage, and their own records have the known errors."], "members": [{"member": "Cl", "note": "1s of surface O bonded to Hf, and to Ta of the species; its own record has a doubt; its sort is unchecked against measurements", "r²SCAN": 0.8, "HSE06": 0.81, "PBEsol": 0.7}, {"member": "NMe₂", "note": "1s of surface O bonded to 2 Hf, and to Ta of the species; its sort is unchecked against measurements", "r²SCAN": 0.34, "HSE06": 0.37, "PBEsol": 0.27}], "agreement": {"margin": 0.1, "all methods": {"on_each_member's_sign": {"agree": 2, "disagree": 0}, "on_each_pair's_order": {"agree": 1, "disagree": 0}}, "HSE06 against r²SCAN": {"on_each_member's_sign": {"agree": 2, "disagree": 0}, "on_each_pair's_order": {"agree": 1, "disagree": 0}, "mean_difference": 0.02, "mean_absolute_difference_as_percent_of_the_mean_size": 3.5, "mean_absolute_difference_in_changes_between_members_as_percent_of_their_mean_size": 4.3}, "PBEsol against r²SCAN": {"on_each_member's_sign": {"agree": 2, "disagree": 0}, "on_each_pair's_order": {"agree": 1, "disagree": 0}, "mean_difference": -0.085, "mean_absolute_difference_as_percent_of_the_mean_size": 14.9, "mean_absolute_difference_in_changes_between_members_as_percent_of_their_mean_size": 6.5}}}]}